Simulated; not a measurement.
{"material": "amorphous SiO₂/largely crystalline HfO₂ with an oxide layer of 50% B and 50% Dy", "family": "dipole layers between amorphous silica and largely crystalline hafnia", "design": {"dopant": "B", "codopant": "Dy", "share": 50}, "added_cations_1e14_per_cm2": {"B": 3.63, "Dy": 3.63}, "method": "Learned potentials made this structure. NEP89 quenched the two films, and PET-MAD relaxed them, and then, with every mass set to 25 u, melted the middle of the stack at 5000 K, held it at 3200 K for 4.5 ps, cooled it to 1400 K in 9 ps and then to 100 K, and relaxed it. r²SCAN in our DFT code at 500 eV (PAW, Γ point, dipole correction) then relaxed it for up to 12 steps, towards 0.12 eV/Å. Atoms tagged 0 stayed where the potentials put them, and those tagged 2 moved as one body. The undoped stacks' and crystalline oxides' values were calculated beforehand in our DFT code, with the same PAW files. A threshold shift is the vacuum step of a blank, which is the same stack with a layer of HfO₂, less this stack's. The learned potential is poor for open 4f shells, so it melted Y in place of Dy, and only the DFT relaxation tells the two apart. There Dy is trivalent, with its 4f electrons held in the core, so their levels are left out of the gap.", "check_against_measurements": "This method missed its check: for six elements, differences between mean shifts were 0.32 V off, where 0.25 was allowed and predicting no change gives 0.44. That supports a large change's direction, and not its size. The other quantities are unchecked. No measured shift was compared for B. Measured with Dy alone, in other stacks: about −0.25 V from a 1 nm cap, of which an unknown share reached the interface (Van Elshocht et al., Journal of Vacuum Science and Technology B 27, 209, 2009).", "limits": "There is no silicon channel, gate metal or fixed charge, and the layer was put at the interface by hand. The potentials have no explicit long-range electrostatics. PET-MAD's energies favour large dipoles more than r²SCAN's do, so it probably exaggerates differences between layers. The slab's free faces can set its gap. The melt's height is fixed by an assumed volume for each oxide, which the added thickness mostly repeats.", "note": "This is one small glass. Its step scatters from glass to glass by 0.6 to 1.2 V, depending on the layer, so only the mean of many is a prediction. A state's shares are as our DFT code divides it among the atoms, and another division would give other shares.", "caution": "Some of these results are doubtful; see the notes after them.", "zero_of_the_shifts": "The blank only adds HfO₂ to HfO₂, which should shift nothing, yet its vacuum step lies 0.26 ± 0.05 V from that of the stack with no layer, for an unknown cause. So the zero of these shifts is unsure by about that much, and those from the blank were mostly more negative than the measured ones.", "threshold_shift_of_all_cells_V": {"mean": -0.361, "standard_error": 0.077, "cells": 128, "mean_from_the_stack_with_no_layer": -0.097}, "r2SCAN": {"vacuum_step_hafnia_less_silica_eV": 0.054, "slab_gap_eV": 3.83, "highest_filled_state_shares": {"O": 0.95, "Si": 0.0, "Hf": 0.05, "B": 0.0, "Dy": 0.0}, "lowest_empty_state_shares": {"O": 0.61, "Si": 0.06, "Hf": 0.25, "B": 0.03, "Dy": 0.05}, "threshold_shift_V": -1.643, "largest_force_left_eV_per_angstrom": 0.112, "dopants": {"B": {"effective_coordination_number": 2.95, "oxygen_bond_angstrom": 1.376, "share_of_its_oxygens_on_Si": 0.08, "share_of_its_oxygens_on_Hf": 0.83}, "Dy": {"effective_coordination_number": 5.02, "oxygen_bond_angstrom": 2.222, "share_of_its_oxygens_on_Si": 0.21, "share_of_its_oxygens_on_Hf": 0.79}}, "Si_O_Si_bridges": 44, "oxygens_on_one_Si": 7, "O_O_bonds": 0}, "structure_from_the_learned_potentials": {"cell_angstrom": [10.5, 10.5, 29.0], "elements": "O Si O O Si O O O O O O O Si Si O O Si Si O O Si O O O O O O Si Si O Si Si O Si Si Si O Si O O O Si Si O O O O O Si Si O O Si Si O O O O O O Si O O O O Si O O O O Si O O O O Hf O O Hf O O O O O O O Hf O O O O O O Hf O O O O Hf O O O Hf Hf O O Hf Hf O O O O O O O O Hf O Hf O Hf Hf O Hf O Hf O Hf O Hf Hf O Hf O O Hf O Hf Hf O O Hf O Hf B O O Dy B B Dy O O Dy O O O O O O B O O Dy", "tags": "11101010001001110000010010011111101100010101111100010010000101001011001012222211221111222121212211221211112221111112122212222121211121212221121111111111111111111111", "positions_angstrom": [[10.001, 4.215, 9.974], [1.449, 7.553, 11.66], [3.409, 0.089, 10.879], [10.174, 3.996, 5.292], [4.759, 0.85, 11.404], [6.128, 1.006, 5.769], [5.482, 1.41, 10.099], [4.032, 7.667, 8.393], [0.287, 7.834, 7.607], [8.171, 8.088, 7.957], [4.88, 7.898, 11.137], [9.475, 1.37, 5.683], [5.433, 10.312, 6.664], [3.075, 3.443, 9.375], [9.791, 8.65, 9.931], [8.992, 10.411, 11.666], [9.619, 8.668, 8.357], [2.504, 10.096, 6.925], [2.319, 4.42, 5.67], [2.261, 8.677, 6.123], [0.765, 8.012, 6.063], [7.052, 6.942, 10.075], [1.303, 0.606, 6.552], [10.314, 9.224, 5.452], [6.669, 7.729, 12.667], [5.412, 8.695, 6.346], [7.575, 3.194, 5.593], [0.618, 4.681, 11.067], [5.413, 8.796, 12.604], [4.349, 3.551, 10.382], [6.223, 6.81, 11.408], [8.456, 1.428, 11.414], [0.838, 0.287, 10.363], [4.936, 7.294, 7.089], [4.233, 4.75, 11.463], [2.332, 0.412, 9.72], [6.409, 2.52, 7.896], [6.594, 1.3, 8.957], [6.242, 6.45, 7.536], [2.625, 1.901, 9.093], [8.523, 5.543, 8.515], [10.298, 9.721, 11.033], [10.264, 0.127, 6.336], [7.98, 1.446, 9.835], [1.914, 4.047, 10.342], [2.435, 7.149, 12.815], [5.758, 5.339, 11.795], [4.564, 8.883, 13.917], [9.132, 2.937, 6.0], [0.816, 5.0, 5.924], [6.099, 10.469, 8.147], [2.303, 8.113, 10.369], [6.217, 2.586, 6.271], [9.75, 4.507, 8.389], [0.586, 6.302, 11.082], [9.269, 3.171, 7.604], [0.504, 5.069, 7.522], [4.152, 6.164, 6.212], [0.719, 6.55, 5.359], [3.681, 5.91, 10.411], [3.755, 4.588, 6.443], [3.498, 4.438, 12.845], [2.544, 9.824, 8.517], [3.454, 4.271, 8.007], [0.509, 8.791, 12.143], [7.463, 6.754, 8.529], [4.36, 1.798, 12.592], [7.195, 1.831, 12.409], [3.888, 0.28, 6.523], [4.923, 3.544, 5.944], [3.68, 7.437, 9.96], [9.679, 10.195, 7.799], [8.78, 1.457, 17.459], [2.818, 2.412, 21.688], [0.092, 2.404, 21.883], [4.222, 7.654, 22.178], [2.85, 0.655, 23.639], [8.102, 0.656, 23.64], [8.104, 2.457, 19.468], [1.952, 8.01, 15.504], [0.086, 5.9, 21.888], [8.096, 4.155, 23.654], [4.093, 0.614, 20.006], [3.95, 2.386, 18.108], [4.018, 9.574, 17.645], [3.912, 4.104, 19.998], [9.469, 4.151, 22.179], [2.846, 4.152, 23.649], [0.411, 0.649, 23.698], [0.778, 2.543, 18.121], [2.809, 5.898, 21.691], [8.435, 3.993, 17.802], [8.059, 5.898, 21.693], [5.45, 4.15, 18.407], [8.069, 2.414, 21.693], [0.092, 9.399, 21.88], [9.403, 0.7, 19.935], [3.841, 5.651, 18.308], [1.56, 2.403, 23.271], [8.099, 7.652, 23.644], [6.549, 6.031, 18.789], [5.657, 7.658, 23.708], [8.31, 5.713, 19.566], [7.919, 2.76, 16.27], [6.711, 3.806, 19.878], [1.575, 2.069, 14.566], [4.222, 4.155, 22.178], [6.811, 2.406, 23.276], [5.338, 9.403, 21.887], [0.978, 0.369, 16.215], [5.819, 4.938, 16.518], [3.81, 4.872, 15.353], [0.927, 5.598, 16.227], [9.399, 4.02, 20.091], [9.816, 6.109, 18.248], [0.407, 7.652, 23.703], [5.376, 0.662, 18.469], [5.662, 0.655, 23.701], [9.474, 7.65, 22.176], [5.655, 4.155, 23.707], [0.06, 0.596, 18.02], [4.228, 0.657, 22.175], [2.847, 7.651, 23.646], [6.806, 5.904, 23.279], [5.343, 2.407, 21.886], [8.165, 9.52, 19.492], [5.335, 5.906, 21.892], [2.842, 9.351, 19.594], [2.816, 9.402, 21.69], [0.056, 4.394, 17.521], [10.34, 2.814, 13.823], [4.18, 7.935, 20.061], [1.558, 9.399, 23.271], [9.736, 3.641, 15.592], [8.068, 9.402, 21.691], [2.47, 2.418, 19.437], [0.404, 4.15, 23.705], [9.479, 0.651, 22.173], [6.809, 9.403, 23.273], [6.534, 9.33, 18.314], [5.776, 10.182, 11.954], [1.555, 5.899, 23.275], [1.815, 4.506, 19.05], [3.584, 8.953, 15.667], [3.086, 4.951, 19.181], [9.665, 2.334, 11.978], [6.866, 0.815, 19.765], [4.063, 2.755, 14.35], [4.764, 5.632, 15.977], [1.886, 0.95, 15.394], [2.13, 5.843, 14.404], [6.366, 2.463, 14.643], [8.547, 1.805, 14.385], [0.386, 7.661, 17.149], [8.775, 7.67, 20.066], [3.19, 0.525, 15.286], [4.627, 7.053, 16.065], [6.372, 2.335, 17.622], [9.538, 9.331, 17.953], [1.623, 0.533, 19.35], [7.313, 2.002, 13.754], [1.664, 8.22, 18.622], [0.569, 4.364, 12.721], [5.195, 7.529, 18.243]]}, "structure_after_r2SCAN": {"cell_angstrom": [10.5, 10.5, 29.0], "elements": "O Si O O Si O O O O O O O Si Si O O Si Si O O Si O O O O O O Si Si O Si Si O Si Si Si O Si O O O Si Si O O O O O Si Si O O Si Si O O O O O O Si O O O O Si O O O O Si O O O O Hf O O Hf O O O O O O O Hf O O O O O O Hf O O O O Hf O O O Hf Hf O O Hf Hf O O O O O O O O Hf O Hf O Hf Hf O Hf O Hf O Hf O Hf Hf O Hf O O Hf O Hf Hf O O Hf O Hf B O O Dy B B Dy O O Dy O O O O O O B O O Dy", "tags": "11101010001001110000010010011111101100010101111100010010000101001011001012222211221111222121212211221211112221111112122212222121211121212221121111111111111111111111", "positions_angstrom": [[10.011, 4.224, 9.959], [1.483, 7.549, 11.62], [3.447, 0.06, 10.86], [10.174, 3.996, 5.292], [4.79, 0.842, 11.383], [6.128, 1.006, 5.769], [5.486, 1.43, 10.079], [4.032, 7.667, 8.393], [0.287, 7.834, 7.607], [8.171, 8.088, 7.957], [4.898, 7.896, 11.088], [9.475, 1.37, 5.683], [5.433, 10.312, 6.664], [3.088, 3.436, 9.367], [9.805, 8.652, 9.929], [9.027, 10.413, 11.659], [9.619, 8.668, 8.357], [2.504, 10.096, 6.925], [2.319, 4.42, 5.67], [2.261, 8.677, 6.123], [0.765, 8.012, 6.063], [7.08, 6.947, 10.075], [1.303, 0.606, 6.552], [10.314, 9.224, 5.452], [6.666, 7.726, 12.642], [5.412, 8.695, 6.346], [7.575, 3.194, 5.593], [0.637, 4.704, 11.028], [5.425, 8.805, 12.528], [4.37, 3.546, 10.35], [6.231, 6.797, 11.39], [8.495, 1.418, 11.322], [0.867, 0.275, 10.367], [4.936, 7.294, 7.089], [4.267, 4.732, 11.442], [2.357, 0.406, 9.724], [6.409, 2.52, 7.896], [6.594, 1.3, 8.957], [6.242, 6.45, 7.536], [2.636, 1.895, 9.097], [8.523, 5.543, 8.515], [10.329, 9.71, 11.035], [10.264, 0.127, 6.336], [8.012, 1.387, 9.756], [1.928, 4.073, 10.3], [2.548, 7.112, 12.679], [5.788, 5.323, 11.775], [4.527, 8.918, 13.791], [9.132, 2.937, 6.0], [0.816, 5.0, 5.924], [6.099, 10.469, 8.147], [2.292, 8.097, 10.301], [6.217, 2.586, 6.271], [9.75, 4.507, 8.389], [0.574, 6.323, 11.051], [9.269, 3.171, 7.604], [0.504, 5.069, 7.522], [4.152, 6.164, 6.212], [0.719, 6.55, 5.359], [3.727, 5.893, 10.38], [3.755, 4.588, 6.443], [3.53, 4.409, 12.809], [2.544, 9.824, 8.517], [3.454, 4.271, 8.007], [0.552, 8.781, 12.138], [7.463, 6.754, 8.529], [4.384, 1.8, 12.546], [7.211, 1.848, 12.265], [3.888, 0.28, 6.523], [4.923, 3.544, 5.944], [3.681, 7.42, 9.952], [9.679, 10.195, 7.799], [8.919, 1.51, 17.232], [2.971, 2.326, 21.312], [0.245, 2.317, 21.506], [4.375, 7.567, 21.802], [3.003, 0.568, 23.263], [8.255, 0.569, 23.263], [8.166, 2.389, 19.17], [1.794, 7.936, 15.172], [0.239, 5.814, 21.511], [8.249, 4.068, 23.278], [4.191, 0.558, 19.621], [4.024, 2.223, 17.617], [4.068, 9.511, 17.319], [4.082, 3.961, 19.609], [9.622, 4.064, 21.802], [2.999, 4.066, 23.272], [0.564, 0.562, 23.322], [0.978, 2.429, 17.712], [2.963, 5.811, 21.315], [8.463, 4.083, 17.474], [8.212, 5.812, 21.316], [5.626, 4.212, 18.126], [8.222, 2.328, 21.316], [0.246, 9.312, 21.503], [9.489, 0.61, 19.595], [3.94, 5.629, 18.056], [1.713, 2.316, 22.894], [8.252, 7.565, 23.267], [6.663, 6.033, 18.407], [5.811, 7.572, 23.332], [8.398, 5.633, 19.236], [8.007, 2.763, 16.037], [6.888, 3.877, 19.609], [1.614, 2.018, 14.363], [4.375, 4.068, 21.802], [6.964, 2.32, 22.899], [5.492, 9.316, 21.51], [0.977, 0.229, 15.895], [5.814, 4.997, 16.196], [3.676, 4.665, 15.335], [0.948, 5.521, 16.035], [9.572, 3.902, 19.672], [10.002, 6.051, 18.083], [0.561, 7.565, 23.327], [5.468, 0.607, 18.104], [5.815, 0.568, 23.324], [9.627, 7.563, 21.799], [5.808, 4.068, 23.331], [0.158, 0.518, 17.761], [4.381, 0.57, 21.798], [3.0, 7.565, 23.269], [6.959, 5.817, 22.902], [5.496, 2.321, 21.509], [8.212, 9.449, 19.139], [5.488, 5.82, 21.516], [2.945, 9.287, 19.225], [2.97, 9.315, 21.314], [0.155, 4.314, 17.351], [10.391, 2.76, 13.66], [4.301, 7.874, 19.658], [1.712, 9.312, 22.894], [9.793, 3.618, 15.348], [8.222, 9.315, 21.315], [2.631, 2.3, 19.036], [0.558, 4.064, 23.328], [9.632, 0.564, 21.797], [6.962, 9.317, 22.896], [6.608, 9.293, 17.904], [5.84, 10.179, 11.886], [1.708, 5.812, 22.898], [1.946, 4.394, 18.773], [3.414, 8.877, 15.439], [3.209, 4.86, 18.884], [9.706, 2.351, 11.804], [6.93, 0.74, 19.432], [4.071, 2.639, 14.383], [4.637, 5.539, 15.754], [1.894, 0.874, 15.148], [2.148, 5.76, 14.261], [6.401, 2.376, 14.524], [8.593, 1.745, 14.194], [0.305, 7.609, 16.831], [8.82, 7.613, 19.687], [3.203, 0.471, 15.064], [4.401, 6.947, 15.725], [6.508, 2.361, 17.436], [9.532, 9.313, 17.584], [1.703, 0.466, 19.088], [7.34, 1.955, 13.613], [1.698, 8.313, 18.158], [0.606, 4.374, 12.66], [5.28, 7.493, 17.82]]}, "notes_on_the_results": {"known_limit": "Where our DFT code holds a lanthanide's 4f shell in the core, it uses pslibrary's PAW files with an added f projector. That projector was set by agreement with VASP, so a repeat in VASP isn't wholly independent. "}, "run_times": ["melt and quench of 2 cells with the learned potential PET-MAD, 64 runs (164 atoms): 2,063 to 5,415 s each on 4 vCPUs (AMD EPYC, Intel Xeon).", "r²SCAN relaxation in our DFT code, 128 runs (164 atoms): 121 to 945 s each on 16 vCPUs (AMD EPYC, Intel Xeon).", "HSE06 single point in our DFT code, 4 runs (164 atoms): 488 to 1,310 s each on 16 vCPUs (AMD EPYC, Intel Xeon)."]}